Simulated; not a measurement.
{"series": "K on Nb's site in different crystals", "what_changes": "the host, in order of its band gap", "about": "These values are gathered from the members' own records, and the series may have further members that aren't given here. A pair of members is compared in the methods that have both. The methods disagree on it if two put it in opposite orders, each by more than any stated margin, and it's otherwise too close to tell if one is within that margin. Signs are counted likewise. A percentage is null where the mean size is within the margin. Agreement between methods doesn't show that they're right.", "quantities": [{"quantity": "the donor level, at which it stops being positive, in eV below the conduction-band bottom", "methods_and_checks": ["Each member is one guest atom in a supercell at one k-point, corrected for the cell's size, and usually by a larger cell in r²SCAN, which in narrow gaps has four. With VASP its structures were searched for in PBEsol and relaxed in r²SCAN, with rVV10 where that is named. The hybrids HSE06 and DD-RSH-CAM, in our DFT code, start mainly from those and from each other's, and r²SCAN's levels are set against HSE06's band edges, so the three aren't independent. Spin–orbit coupling is left out. Where an element has several sites, members may be on different ones. A value that isn't settled is left out, and the members' own records have further doubts. On 104 measured levels r²SCAN was 14% of the gap off on average, which passed our mark. It missed on 3d metals on a site and in Ge. On 105 measured levels HSE06 was 13% of the gap off on average, which passed our mark. It missed on 3d metals on a site, on interstitials and in Ge. On 98 measured levels DD-RSH-CAM was 16% of the gap off on average, which passed our mark. It missed on 3d metals on a site, on interstitials, in Ge, on single acceptors, on interstitial hydrogen and on 3d metals. The tests of the method as it's run here weren't blind: the calculation, and our rules for which values count, were refined after results on those cases had been seen, though nothing was fitted to them. In earlier blind tests against measurement, all three passed our mark on hydrogen and missed it on single donors, and r²SCAN passed it on 3d metals and missed it on single acceptors. A level in the gap is never negative, so the tally of signs says nothing here."], "members": [{"member": "Nb2O5 (C2/c)", "note": "It is (+2/−1) in each method. At a charge of +4 the larger supercell gave no usable energy for its lowest state.", "r²SCAN": 2.53, "HSE06": 2.52, "DD-RSH-CAM": 2.66}, {"member": "LiNbO3 (R3c)", "note": "It is (+2/0) in each method.", "r²SCAN": 3.33, "HSE06": 3.28, "DD-RSH-CAM": 3.58}], "agreement": {"margin": 0.05, "all methods": {"on_each_member's_sign": {"agree": 2, "disagree": 0}, "on_each_pair's_order": {"agree": 1, "disagree": 0}}, "HSE06 against r²SCAN": {"on_each_member's_sign": {"agree": 2, "disagree": 0}, "on_each_pair's_order": {"agree": 1, "disagree": 0}, "mean_difference": -0.03, "mean_absolute_difference_as_percent_of_the_mean_size": 1.0, "mean_absolute_difference_in_changes_between_members_as_percent_of_their_mean_size": 5.0}, "DD-RSH-CAM against r²SCAN": {"on_each_member's_sign": {"agree": 2, "disagree": 0}, "on_each_pair's_order": {"agree": 1, "disagree": 0}, "mean_difference": 0.19, "mean_absolute_difference_as_percent_of_the_mean_size": 6.5, "mean_absolute_difference_in_changes_between_members_as_percent_of_their_mean_size": 15.0}}}, {"quantity": "the acceptor level, at which it turns negative, in eV above the valence-band top", "methods_and_checks": ["Each member is one guest atom in a supercell at one k-point, corrected for the cell's size, and usually by a larger cell in r²SCAN, which in narrow gaps has four. With VASP its structures were searched for in PBEsol and relaxed in r²SCAN, with rVV10 where that is named. The hybrids HSE06 and DD-RSH-CAM, in our DFT code, start mainly from those and from each other's, and r²SCAN's levels are set against HSE06's band edges, so the three aren't independent. Spin–orbit coupling is left out. Where an element has several sites, members may be on different ones. A value that isn't settled is left out, and the members' own records have further doubts. On 104 measured levels r²SCAN was 14% of the gap off on average, which passed our mark. It missed on 3d metals on a site and in Ge. On 105 measured levels HSE06 was 13% of the gap off on average, which passed our mark. It missed on 3d metals on a site, on interstitials and in Ge. On 98 measured levels DD-RSH-CAM was 16% of the gap off on average, which passed our mark. It missed on 3d metals on a site, on interstitials, in Ge, on single acceptors, on interstitial hydrogen and on 3d metals. The tests of the method as it's run here weren't blind: the calculation, and our rules for which values count, were refined after results on those cases had been seen, though nothing was fitted to them. In earlier blind tests against measurement, all three passed our mark on hydrogen and missed it on single donors, and r²SCAN passed it on 3d metals and missed it on single acceptors. A level in the gap is never negative, so the tally of signs says nothing here."], "members": [{"member": "Nb2O5 (C2/c)", "note": "It is (+2/−1) in each method. At a charge of +4 the larger supercell gave no usable energy for its lowest state.", "r²SCAN": 1.53, "HSE06": 1.56, "DD-RSH-CAM": 2.15}, {"member": "LiNbO3 (R3c)", "note": "It is (0/−2) in each method.", "r²SCAN": 1.93, "HSE06": 2.1, "DD-RSH-CAM": 2.87}], "agreement": {"margin": 0.05, "all methods": {"on_each_member's_sign": {"agree": 2, "disagree": 0}, "on_each_pair's_order": {"agree": 1, "disagree": 0}}, "HSE06 against r²SCAN": {"on_each_member's_sign": {"agree": 2, "disagree": 0}, "on_each_pair's_order": {"agree": 1, "disagree": 0}, "mean_difference": 0.1, "mean_absolute_difference_as_percent_of_the_mean_size": 5.8, "mean_absolute_difference_in_changes_between_members_as_percent_of_their_mean_size": 35.0}, "DD-RSH-CAM against r²SCAN": {"on_each_member's_sign": {"agree": 2, "disagree": 0}, "on_each_pair's_order": {"agree": 1, "disagree": 0}, "mean_difference": 0.78, "mean_absolute_difference_as_percent_of_the_mean_size": 45.1, "mean_absolute_difference_in_changes_between_members_as_percent_of_their_mean_size": 80.0}}}, {"quantity": "formation energy from the elements at 0 K, with the Fermi level in mid-gap, in eV", "methods_and_checks": ["The guest comes from its element at 0 K, and any atom that it replaces returns to its own, so no compound limits their chemical potentials. The Fermi level is in the middle of HSE06's gap, and each method has its own lowest charge there. The elements have r²SCAN's structures and magnetic orders in each method, but for weak moments and moves worth under 0.05 eV, and any change that r²SCAN found in a larger supercell is added in each. Unless it's noted otherwise, the r²SCAN and rev-vdW-DF2 values are VASP's, shifted by our DFT code's difference from it on single points in r²SCAN. The HSE06 value comes from the same code and supercells as its levels, with no dispersion forces. The rev-vdW-DF2 value comes from single points in VASP on r²SCAN's structures and spins, at each charge within 0.5 eV of the lowest in r²SCAN. HSE06's and rev-vdW-DF2's formation energies haven't been checked against measurements."], "members": [{"member": "Nb2O5 (C2/c)", "note": "The shift of VASP's values is 0.21 eV upwards. At a charge of +4 the larger supercell gave no usable energy for its lowest state.", "r²SCAN": 10.16, "rev-vdW-DF2": 9.5}, {"member": "LiNbO3 (R3c)", "note": "HSE06's value rests on elemental Nb, and a hybrid is poorly suited to a metal with partly filled d bands. The shift of VASP's values is 0.45 eV upwards.", "r²SCAN": 10.16, "HSE06": 10.12, "rev-vdW-DF2": 9.49}], "agreement": {"margin": 0.1, "all methods": {"on_each_member's_sign": {"agree": 2, "disagree": 0}, "on_each_pair's_order": {"agree": 0, "disagree": 0, "too_close_to_tell": 1}}, "rev-vdW-DF2 against r²SCAN": {"on_each_member's_sign": {"agree": 2, "disagree": 0}, "on_each_pair's_order": {"agree": 0, "disagree": 0, "too_close_to_tell": 1}, "mean_difference": -0.665, "mean_absolute_difference_as_percent_of_the_mean_size": 6.5, "mean_absolute_difference_in_changes_between_members_as_percent_of_their_mean_size": null}}}]}